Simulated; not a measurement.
{"formula": "IrHCl6", "space_group": "C2/m", "property": "Mössbauer parameters", "of": {"nucleus": "193Ir"}, "method": {"name": "r²SCAN+rVV10", "program": "dft", "known_error": "These runs use the DFT code's usual PAW data, as the ground state did."}, "notes": ["The hyperfine field rests on the calculated magnetic order, leaves out its orbital and dipolar parts, which can be as large, and isn't given as a value. It has hardly been tested at this nucleus, and may be several times off.", "Spin–orbit coupling is left out, which can move the gradients at and beside Ir. In our tests it moved some heavy elements' by next to nothing, and Bi's in Bi₂Se₃ by over half.", "The gradients are those of the magnetic state, whose order, uneven filling of the orbitals or slight distortion can give a site a gradient or an asymmetry that the structure's symmetry forbids.", "The gradient at Ir depends on how its open d shell is filled, which spin–orbit coupling, left out here, can change. In our tests on four salts of Fe with nearly degenerate d orbitals, the splittings were mostly 1.6 to 3 times too large.", "The remaining notes are on the crystal's structure and ground state.", "The ground state's two gaps alone don't show whether spin–orbit coupling has inverted the bands.", "Without a U, r²SCAN+rVV10 can turn an insulating oxide or halide with moments into a metal.", "The magnetic orders were compared without spin–orbit coupling, which is strong on Ir, and can change which is lowest.", "r²SCAN+rVV10 can give a metal moments that are too large, or that the real one lacks, and can choose the wrong order."], "caution": "The crystal's structure or ground state is in some doubt; see the notes after the results.", "structure": {"cell": {"a": 6.093, "b": 10.296, "c": 5.979, "beta": 113.24}, "sites": [["Ir", "2a", 0, 0, 0], ["H", "2c", 0, 0, 0.5], ["Cl", "4i", 0.216, 0, 0.751], ["Cl", "8j", 0.2456, 0.1575, 0.2373]], "relaxed_in": "r²SCAN+rVV10", "starting_structure": "a calculated one from the Alexandria database"}, "values": {"sites": {"Ir": {"isomer_shift_mm_per_s": -0.46, "quadrupole_splitting_mm_per_s": -3.08, "Vzz_1e21_V_per_m2": -18.5, "asymmetry": 0.71, "Vzz_axis": "at 45° to its shortest bond (to Cl)", "contact_hyperfine_field_T": null}}}, "ground_state": {"method": "r²SCAN+rVV10", "program": "dft", "energy_above_hull_meV_per_atom": 40, "magnetic_order": "antiferromagnetic", "kind_of_order_is_decided_in_this_method": false}, "notes_on_the_results": {"notes": ["The parameters are for atoms at rest. Velocities are for the γ ray of 73 keV. The splitting has the sign of eQVzz, for the ground level's tabulated quadrupole moment Q of +751 mb (Stone, IAEA, INDC(NDS)-0833, 2021).", "At Ir the calculation gives a contact hyperfine field of size 34.1 T.", "By Löwdin's projections in the DFT code, Ir's d orbitals hold 7.28 electrons, and dxy + dx²−y² − (dxz + dyz)/2 − dz² is −0.13, with z along the axis of Vzz. These counts move charge from anions to cations, so they compare only between sites with like neighbours, and to about 0.03 electron. A positive imbalance makes Vzz more positive, but uneven p orbitals, which aren't counted, often outweigh it.", "The isomer shift is against Ir metal, from the density at the nucleus by a straight line that is fitted to the measured shifts of 7 sites. So few sites make the known error itself unsure, and five of them are complex ions, which we calculated in salts of our own choice.", "The remaining notes are on the crystal's structure and ground state.", "The magnetic order is undecided, since the lowest states are too close to rank with confidence.", "By the formula's charges, its Ir has four 5d electrons, and in an octahedron spin–orbit coupling usually leaves such an ion with no moment (J = 0). So the real crystal may well have no moments on Ir, and no order of them. In our tests K₂OsBr₆ and Ba₂YIrO₆ kept their moments even with the coupling, though both are really non-magnetic (Warzanowski et al., doi:10.1103/PhysRevB.108.125120, 2023; and Hammerath et al., arXiv:1707.06027, 2017)."]}, "run_times": {"this_property": ["r²SCAN+rVV10 single point with electric field gradients (16 atoms, 600 k-points, spin-polarised): 42 s on 16 vCPUs (Intel Xeon).", "r²SCAN+rVV10 single point with electric field gradients on a coarser k-mesh as a check (16 atoms, 288 k-points, spin-polarised): 28 s on 16 vCPUs (Intel Xeon).", "r²SCAN+rVV10 single point (16 atoms, 324 k-points, spin-polarised): 71 s on 16 vCPUs (Intel Xeon).", "Together these used 38 vCPU-minutes."]}}